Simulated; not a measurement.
{"formula": "Co2Te3Se", "space_group": "C2/m", "property": "plasma frequency and Fermi velocity", "method": {"name": "r²SCAN+rVV10", "program": "The DFT code and BoltzTraP2 26.3.1", "known_error": "In our tests on 28 metals, its plasma frequencies missed the measured ones by 13% in the median and were mostly too high, most of all in the magnets Fe and FeSn, at 1.7 and 2.6 times the measured."}, "notes": ["BoltzTraP2 interpolated the bands from 4418 irreducible k-points. The sums over the Fermi surface are at 300 K, without spin–orbit coupling. The plasma frequency is Drude's, unscreened. All electrons are taken to have one mean free path λ, which isn't calculated. Correlations that make electrons heavier are left out."], "values": {"plasma_frequency_eV": 3.83, "rms_fermi_velocity_1e5_m_per_s": 4.99, "resistivity_times_mean_free_path_1e-16_ohm_m2": 17.7, "lowest_plasma_frequency_eV": 2.71, "highest_plasma_frequency_eV": 4.61, "resistivity_times_mean_free_path_along_best_axis_1e-16_ohm_m2": 12.0, "resistivity_times_mean_free_path_along_worst_axis_1e-16_ohm_m2": 35.9}, "structure": {"cell": {"a": 12.623, "b": 3.677, "c": 12.698, "beta": 119.6}, "sites": [["Co", "4i", 0.2473, 0, 0.3687], ["Co", "4i", 0.2483, 0, 0.867], ["Te", "4i", 0.1298, 0, 0.4846], ["Te", "4i", 0.1326, 0, 0.984], ["Te", "4i", 0.3806, 0, 0.7709], ["Se", "4i", 0.3583, 0, 0.2635]], "relaxed_in": "r²SCAN+rVV10", "starting_structure": "a calculated one from the Alexandria database"}, "ground_state": {"method": "r²SCAN+rVV10", "program": "dft", "energy_above_hull_meV_per_atom": 40, "magnetic_order": "none"}, "notes_on_the_results": {"notes": ["The plasma frequency is 4.61 eV along b, 3.93 at 8° from c and 2.71 at 8° from the normal to the bc plane, with a root mean square of 3.83. On their own k-mesh, these sums have 0.48 states per eV and atom at the Fermi level.", "The resistivity times λ is 12.0 × 10⁻¹⁶ Ω m² along b, 17.0 at 7° from c and 35.9 at 7° from the normal to the bc plane, with a harmonic mean of 17.7."]}, "run_times": {"this_property": ["r²SCAN+rVV10 single point with band energies, 13 runs (12 atoms, 225 k-points): from 22 s (bands at 111 k-points) to 58 s (bands at 1,104 k-points) on 16 vCPUs (AMD EPYC), summing to 9.2 min.", "BoltzTraP2, band interpolation and Boltzmann transport, 4 runs (12 atoms): from 4 s (7 bands, 111 irreducible k-points) to 12 s (8 bands, 1,574 irreducible k-points) on 4 vCPUs (AMD EPYC), summing to 26 s.", "BoltzTraP2, band interpolation and Boltzmann transport (12 atoms, 8 bands, 4,418 irreducible k-points): 51 s on 32 vCPUs (AMD EPYC).", "Together these used 2.9 vCPU-hours."]}}